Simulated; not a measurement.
{"formula": "EuFe4Sb12", "space_group": "Im-3", "property": "altermagnetism and spin splitting", "method": {"name": "r²SCAN", "program": "dft", "known_error": "Its classing of a given order agreed with a second analysis for all 137 antiferromagnets in our tests, so it is as sure as the calculated order and structure."}, "notes": ["The values leave out spin–orbit coupling.", "The remaining notes are on the crystal's structure and ground state.", "r²SCAN puts Eu's filled 4f levels too high, which narrows the gap of a compound of divalent Eu or closes it, and its volume can be 5% too small. r²SCAN puts the magnetic metals Cr, Fe and Co too low in energy beside many of their compounds, so one that has been made can seem unstable, most of all where that element is among its competing phases.", "r²SCAN can give a metal moments that are too large, or that the real one lacks, and can choose the wrong order."], "caution": "The crystal's structure or ground state is in some doubt; see the notes after the results.", "structure": {"cell": {"a": 9.2}, "sites": [["Eu", "2a", 0, 0, 0], ["Fe", "8c", 0.25, 0.25, 0.25], ["Sb", "24g", 0, 0.1604, 0.3368]], "relaxed_in": "r²SCAN", "starting_structure": "a calculated one from the Open Quantum Materials Database"}, "values": {"is_altermagnet": false, "largest_spin_moment_within_a_sphere_μB": 6.89}, "ground_state": {"method": "r²SCAN", "program": "dft", "energy_above_hull_meV_per_atom": 40, "magnetic_order": "antiferromagnetic", "kind_of_order_is_decided_in_this_method": false}, "notes_on_the_results": {"notes": ["In the calculated order, Fe spins are opposed in all of the Fe–Fe pairs at 4.60 Å and in none at 6.51 Å. In the calculated order, Eu spins are opposed in all of the Eu–Eu pairs at 7.97 Å and in none at 9.20 Å. The real crystal's pattern can be another.", "It isn't an altermagnet, since a translation takes one spin's atoms to the other's, which makes the two spins' bands the same at every k-point. None of the orders that were searched is one.", "The remaining notes are on the crystal's structure and ground state.", "The magnetic order is undecided, since the lowest states are too close to rank with confidence."]}}